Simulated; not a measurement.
{"subject": "A step of wet etching: the Si–N bond of Si(OSiH₃)₂(NH₂)–NHSiH₃, attacked in water by water, helped by NH₃, with 3 further water molecules", "context": "The cluster is a free molecule that stands for one site of silicon oxynitride, with no lattice to hold it. The etchant is met in ammonia and the SC-1 clean. Clusters and etchants are crossed systematically, so this needn't be a workable etch, and one step's rate isn't a film's etch rate.", "cluster_smiles": "N[Si:1](O[SiH3])(O[SiH3])[NH:2][SiH3]", "etchant_smiles": "[OH2:3].N", "numbered_atoms": "1 is the centre, 2 leaves it, and 3 or an atom like it attacks. Protons on N, O, S and halogens are free to move, so the names are of the starting forms.", "total_charge": 0, "method": {"search": "A learned potential (OrbMol-v2), with a correction for the solvent that we fitted to DFT, searched at random for the complexes, intermediates and saddles, with protons passing directly or by way of the other molecules. It kept only paths on which the named etchant breaks the named bond, though a water may bind the centre too, and which leave the cluster's other bonds whole. So an attack by another of the molecules, on another bond or on a capping group may be faster. Most of that search ran on a quicker network that we taught to copy the potential, which then refined the lowest. All structures are closed shells, so no path by way of radicals, or of the solid's own electrons and holes, was searched.", "structures_and_vibrations": "B3LYP-D4 in PySCF, in a C-PCM continuum of water with SMD's radii (but at least 2 Å for metals), then converged the lowest candidates, followed each saddle downhill to both its ends by relaxations in short steps, and gave the vibrations, by differences of its forces. Its basis is def2-SVP on H to F, and def2-TZVP on heavier atoms without the main groups' f functions, with diffuse functions on N, chalcogens and halogens. Every structure, vibration and energy here is from DFT or beyond. ", "energies": "Final energies are single points by PySCF, in the def2-TZVPD basis with density fitting, in SMD's continuum of water at 25 °C, with SMD18's radii for Br and I and at least 2 Å for each metal. Elements past Kr have def2's scalar-relativistic core potentials, and there is no other relativity, no spin–orbit coupling and no counterpoise correction. The second continuum is C-PCM, with 1.2 times the van der Waals radii (1.32 Å for H, and at least 2.4 Å for metals) and no surface tensions. The values in a vacuum are on the same structures. There most ions with two or more negative charges don't bind their last electrons, which only the basis holds in. CCSD(T) is a composite estimate of its basis limit in a vacuum, with ωB97M-V's solvation energy added: Hartree–Fock in quadruple zeta, MP2's correlation extrapolated from triple and quadruple zeta (both by PySCF), and Psi4's DLPNO-CCSD(T) less its local MP2 in triple zeta, with its normal cut-offs, but for a tight one on pairs and looser ones on triples. The bases are jun-cc-pV(n+d)Z for H, B to F and Al to Cl, cc-pwCVnZ for the d block, and aug-cc-pwCVnZ less its highest diffuse shell for the heavier p block, with core potentials from Cu on. The d block's outer cores and the heavier p block's d shells are correlated, and other cores are frozen. On 14 small reactions of ours, the local approximation was 0.014 eV (0.6% of their mean size) from canonical CCSD(T) on average, and at most 0.04 eV (3%), and bound every complex a little too weakly.", "charges_and_bond_orders": "Charges, Wiberg's bond orders (both in intrinsic atomic orbitals) and frontier levels are ωB97M-V's in SMD. Atoms are numbered by their lines in that point's own structure, and angles are in degrees.", "free_energies": "A free energy adds to each method's energy the zero-point and thermal terms of a rigid rotor and harmonic oscillator, with Grimme's free-rotor entropy for soft modes, at 1 mol/L. Each state is the lowest arrangement that was found for it, with no symmetry number or entropy of conformers, so values are for one bond. Changes of conformer and of hydrogen bonds, the moves of protons away from an intermediate's centre or within the reactants' and products' complexes, and a metal's uptake of water are all taken to be fast.", "barriers_and_rates": "The barrier is the largest rise in free energy along the path, from the separate reactants, their complex, or any intermediate that is reached before that rise's top. B3LYP-D4, with estimated thermal terms, judges which minima off the path are so reached. But where such a minimum seemed deep enough to raise the barrier, and its way in lay within about 30 kJ/mol of that top, ωB97M-V at 25 °C settles it for all methods. Every method's barrier is along the path that is lowest by ωB97M-V, which needn't be its own lowest. Rates are Eyring's, with no tunnelling or recrossing. The continuum is that of pure water at 25 °C at every temperature, which is a rough stand-in for a hot or concentrated bath, and its own entropy is counted in the energy. Bringing molecules together costs a gas's entropy here, so a barrier from the separate reactants probably grows too fast with temperature, by roughly 15 kJ/mol in 100 K, and these rates give no reliable activation energy."}, "known_errors": "These calculations missed their check against measurements, in every method. On 31 measured rates of molecules in water, ωB97M-V's barriers are 13 kJ/mol (17%) off on average, which is over a hundredfold in rate. It orders 49 of 53 clearly different pairs of molecules' rates rightly, but its differences are about as far off as the measured ones are large. Against 19 etch rates of Si, Ge and their compounds, each taken as one site's barrier, it's 27 kJ/mol (30%) off, and orders only 16 of 21 clear pairs rightly, so it doesn't predict selectivities. Its 22 activation energies are 30 kJ/mol (51%) too low on average. No molecule tested an oxidation, fluoride's attack on Si, or any bond of Si or Ge but Si–O, and nothing tested HfO₂, ZrO₂, a low-k film or any III–V compound but AlN. For Si–N bonds, ωB97M-V's barriers are 38 kJ/mol (40%) too low on average against six etch rates of silicon nitride, and they wrongly make it faster than silica in dilute HF. Water's own path also runs in such a bath, so a barrier above water's doesn't mean that this etchant slows the step. In our own tests, three new searches in place of the one, with an earlier and less thorough way of following them up, moved 102 barriers by 4 kJ/mol (6%) on average, 13 of them by over 10, and by at most 26. Converging and vibrating the structures again in a triple-zeta basis on every atom moved 21 smaller cases' barriers by 1.2 kJ/mol (1.4%) on average, and by at most 4. The forces leave out the grid's response. Adding it, on a finer grid, moved 34 structures' free energies by 0.3 kJ/mol on average (0.4% of a typical barrier), and by at most 3.", "separate_reactants": {"about": "The zero of every level is the cluster alone at 1 mol/L, and the etchant together with its waters at 1 mol/L, each in the continuum.", "cluster": {"centre": "Si2", "centre's_charge": 1.84, "centre's_neighbours": [{"atoms": "Si2–N3", "group": "NH(Si), which leaves", "length_ang": 1.706, "bond_order": 0.78, "charge": -1.2, "hydrogen_bonds_accepted": 0}, {"atoms": "Si2–N1", "group": "NH₂", "length_ang": 1.695, "bond_order": 0.85, "charge": -1.05, "hydrogen_bonds_accepted": 0, "angle_from_the_leaving_atom": 111}, {"atoms": "Si2–O5", "group": "O(Si)", "length_ang": 1.646, "bond_order": 0.68, "charge": -1.02, "hydrogen_bonds_accepted": 0, "angle_from_the_leaving_atom": 103}, {"atoms": "Si2–O7", "group": "O(Si)", "length_ang": 1.642, "bond_order": 0.7, "charge": -1.02, "hydrogen_bonds_accepted": 0, "angle_from_the_leaving_atom": 114}], "highest_filled_eV": -9.885, "lowest_empty_eV": 0.832}, "etchant_with_its_waters": {"molecules": "NH₃ + 4 H₂O", "highest_filled_eV": -10.638, "imaginary_modes_counted_as_real_per_cm": ["34i"]}}, "mechanism": "associative: the centre takes a new group, and the bond breaks afterwards", "lowest_path_found": [{"point": "the reactants' complex", "molecules": "Si₄H₁₂N₂O₂ + NH₃ + 4 H₂O", "free_energy_at_25_C_kJ_per_mol": {"ωB97M-V": 28.9, "PBE0-D3(BJ)": 21.4, "r²SCAN-D4": 22.8, "LC-ωPBE-D3(BJ)": 28.0, "ωB97M-V in C-PCM": 32.7}, "energy_without_thermal_terms_by_ωB97M-V_kJ_per_mol": -39.4, "centre": "Si2", "centre's_charge": 1.84, "centre's_neighbours": [{"atoms": "Si2–N7", "group": "NH(Si), which leaves", "length_ang": 1.701, "bond_order": 0.79, "charge": -1.2, "hydrogen_bonds_accepted": 0}, {"atoms": "Si2–N1", "group": "NH₂", "length_ang": 1.717, "bond_order": 0.78, "charge": -1.02, "hydrogen_bonds_accepted": 1, "angle_from_the_leaving_atom": 111}, {"atoms": "Si2–O3", "group": "O(Si)", "length_ang": 1.633, "bond_order": 0.72, "charge": -1.01, "hydrogen_bonds_accepted": 0, "angle_from_the_leaving_atom": 113}, {"atoms": "Si2–O5", "group": "O(Si)", "length_ang": 1.638, "bond_order": 0.71, "charge": -1.01, "hydrogen_bonds_accepted": 0, "angle_from_the_leaving_atom": 105}]}, {"point": "saddle 1", "what": "Between the two ends of its descents, Si2–O11 forms and H32 moves from O11 to N10.", "unstable_mode_per_cm": "732i", "that_mode_mostly_changes": ["N10–H32", "O11–H32"], "free_energy_at_25_C_kJ_per_mol": {"ωB97M-V": 49.5, "PBE0-D3(BJ)": 44.3, "r²SCAN-D4": 36.2, "LC-ωPBE-D3(BJ)": 43.3, "ωB97M-V in C-PCM": 56.7}, "energy_without_thermal_terms_by_ωB97M-V_kJ_per_mol": -19.0, "centre": "Si2", "centre's_charge": 1.76, "centre's_neighbours": [{"atoms": "Si2–N7", "group": "NH(Si), which leaves", "length_ang": 1.734, "bond_order": 0.76, "charge": -1.17, "hydrogen_bonds_accepted": 0}, {"atoms": "Si2–N1", "group": "NH₂", "length_ang": 1.75, "bond_order": 0.74, "charge": -0.99, "hydrogen_bonds_accepted": 1, "angle_from_the_leaving_atom": 127}, {"atoms": "Si2–O3", "group": "O(Si)", "length_ang": 1.755, "bond_order": 0.54, "charge": -1.03, "hydrogen_bonds_accepted": 0, "angle_from_the_leaving_atom": 91}, {"atoms": "Si2–O5", "group": "O(Si)", "length_ang": 1.685, "bond_order": 0.63, "charge": -1.01, "hydrogen_bonds_accepted": 0, "angle_from_the_leaving_atom": 120}, {"atoms": "Si2–O11", "group": "OH₂", "length_ang": 1.915, "bond_order": 0.41, "charge": -0.75, "hydrogen_bonds_accepted": 1, "angle_from_the_leaving_atom": 87}], "other_changing_bonds": [{"atoms": "N10–H32", "length_ang": 1.332, "bond_order": 0.4}, {"atoms": "O11–H32", "length_ang": 1.179, "bond_order": 0.46}]}, {"point": "intermediate 1", "what": "an adduct", "molecules": "Si₄H₁₃N₂O₃⁻ + NH₄⁺ + 3 H₂O", "free_energy_at_25_C_kJ_per_mol": {"ωB97M-V": 42.6, "PBE0-D3(BJ)": 40.1, "r²SCAN-D4": 33.0, "LC-ωPBE-D3(BJ)": 40.0, "ωB97M-V in C-PCM": 47.5}, "energy_without_thermal_terms_by_ωB97M-V_kJ_per_mol": -46.9, "centre": "Si2", "centre's_charge": 1.76, "centre's_neighbours": [{"atoms": "Si2–N7", "group": "NH(Si), which leaves", "length_ang": 1.742, "bond_order": 0.74, "charge": -1.17, "hydrogen_bonds_accepted": 0}, {"atoms": "Si2–N1", "group": "NH₂", "length_ang": 1.757, "bond_order": 0.73, "charge": -0.99, "hydrogen_bonds_accepted": 1, "angle_from_the_leaving_atom": 125}, {"atoms": "Si2–O3", "group": "O(Si)", "length_ang": 1.698, "bond_order": 0.62, "charge": -1.01, "hydrogen_bonds_accepted": 0, "angle_from_the_leaving_atom": 119}, {"atoms": "Si2–O5", "group": "O(Si)", "length_ang": 1.819, "bond_order": 0.47, "charge": -1.0, "hydrogen_bonds_accepted": 1, "angle_from_the_leaving_atom": 89}, {"atoms": "Si2–O12", "group": "OH", "length_ang": 1.804, "bond_order": 0.52, "charge": -0.89, "hydrogen_bonds_accepted": 1, "angle_from_the_leaving_atom": 89}]}, {"point": "saddle 2", "what": "Between the two ends of its descents, H29 moves from N10 to N1.", "unstable_mode_per_cm": "1075i", "that_mode_mostly_changes": ["N1–H29", "N10–H29"], "free_energy_at_25_C_kJ_per_mol": {"ωB97M-V": 49.1, "PBE0-D3(BJ)": 42.1, "r²SCAN-D4": 33.1, "LC-ωPBE-D3(BJ)": 44.0, "ωB97M-V in C-PCM": 56.8}, "energy_without_thermal_terms_by_ωB97M-V_kJ_per_mol": -27.0, "centre": "Si2", "centre's_charge": 1.78, "centre's_neighbours": [{"atoms": "Si2–N7", "group": "NH(Si), which leaves", "length_ang": 1.734, "bond_order": 0.78, "charge": -1.17, "hydrogen_bonds_accepted": 0}, {"atoms": "Si2–N1", "group": "NH₂", "length_ang": 1.807, "bond_order": 0.61, "charge": -0.89, "hydrogen_bonds_accepted": 1, "angle_from_the_leaving_atom": 125}, {"atoms": "Si2–O3", "group": "O(Si)", "length_ang": 1.684, "bond_order": 0.65, "charge": -1.0, "hydrogen_bonds_accepted": 0, "angle_from_the_leaving_atom": 121}, {"atoms": "Si2–O5", "group": "O(Si)", "length_ang": 1.771, "bond_order": 0.52, "charge": -1.03, "hydrogen_bonds_accepted": 0, "angle_from_the_leaving_atom": 89}, {"atoms": "Si2–O13", "group": "OH", "length_ang": 1.81, "bond_order": 0.51, "charge": -0.85, "hydrogen_bonds_accepted": 2, "angle_from_the_leaving_atom": 92}], "other_changing_bonds": [{"atoms": "N1–H29", "length_ang": 1.316, "bond_order": 0.41}, {"atoms": "N10–H29", "length_ang": 1.287, "bond_order": 0.45}]}, {"point": "intermediate 2", "what": "an adduct", "molecules": "Si₄H₁₄N₂O₃ + NH₃ + 3 H₂O", "free_energy_at_25_C_kJ_per_mol": {"ωB97M-V": -1.3, "PBE0-D3(BJ)": 0.0, "r²SCAN-D4": -6.9, "LC-ωPBE-D3(BJ)": -1.2, "ωB97M-V in C-PCM": 4.8}, "energy_without_thermal_terms_by_ωB97M-V_kJ_per_mol": -85.9, "centre": "Si2", "centre's_charge": 1.79, "centre's_neighbours": [{"atoms": "Si2–N7", "group": "NH(Si), which leaves", "length_ang": 1.732, "bond_order": 0.77, "charge": -1.17, "hydrogen_bonds_accepted": 0}, {"atoms": "Si2–N1", "group": "NH₃", "length_ang": 2.034, "bond_order": 0.4, "charge": -0.76, "hydrogen_bonds_accepted": 0, "angle_from_the_leaving_atom": 87}, {"atoms": "Si2–O3", "group": "O(Si)", "length_ang": 1.691, "bond_order": 0.63, "charge": -1.01, "hydrogen_bonds_accepted": 1, "angle_from_the_leaving_atom": 121}, {"atoms": "Si2–O5", "group": "O(Si)", "length_ang": 1.739, "bond_order": 0.55, "charge": -1.01, "hydrogen_bonds_accepted": 0, "angle_from_the_leaving_atom": 91}, {"atoms": "Si2–O12", "group": "OH", "length_ang": 1.664, "bond_order": 0.72, "charge": -0.9, "hydrogen_bonds_accepted": 1, "angle_from_the_leaving_atom": 124}]}, {"point": "saddle 3", "what": "Between the two ends of its descents, H29 moves from O11 to N10.", "unstable_mode_per_cm": "737i", "that_mode_mostly_changes": ["O11–H29", "N10–H29"], "free_energy_at_25_C_kJ_per_mol": {"ωB97M-V": 9.8, "PBE0-D3(BJ)": 4.8, "r²SCAN-D4": -5.3, "LC-ωPBE-D3(BJ)": 2.9, "ωB97M-V in C-PCM": 23.6}, "energy_without_thermal_terms_by_ωB97M-V_kJ_per_mol": -64.8, "note": "By ωB97M-V, with the thermal terms, it lies under a neighbouring minimum, and so is no barrier from that side.", "centre": "Si2", "centre's_charge": 1.78, "centre's_neighbours": [{"atoms": "Si2–N7", "group": "NH(Si), which leaves", "length_ang": 1.735, "bond_order": 0.76, "charge": -1.17, "hydrogen_bonds_accepted": 0}, {"atoms": "Si2–N1", "group": "NH₃", "length_ang": 2.052, "bond_order": 0.38, "charge": -0.76, "hydrogen_bonds_accepted": 0, "angle_from_the_leaving_atom": 88}, {"atoms": "Si2–O3", "group": "O(Si)", "length_ang": 1.759, "bond_order": 0.53, "charge": -1.01, "hydrogen_bonds_accepted": 0, "angle_from_the_leaving_atom": 90}, {"atoms": "Si2–O5", "group": "O(Si)", "length_ang": 1.695, "bond_order": 0.63, "charge": -1.0, "hydrogen_bonds_accepted": 1, "angle_from_the_leaving_atom": 121}, {"atoms": "Si2–O11", "group": "O", "length_ang": 1.641, "bond_order": 0.77, "charge": -0.96, "hydrogen_bonds_accepted": 3, "angle_from_the_leaving_atom": 122}], "other_changing_bonds": [{"atoms": "N10–H29", "length_ang": 1.246, "bond_order": 0.48}, {"atoms": "O11–H29", "length_ang": 1.254, "bond_order": 0.38}], "other_imaginary_modes_counted_as_real_per_cm": ["65i"]}, {"point": "intermediate 3", "what": "an adduct", "molecules": "Si₄H₁₃N₂O₃⁻ + NH₄⁺ + 3 H₂O", "free_energy_at_25_C_kJ_per_mol": {"ωB97M-V": 18.5, "PBE0-D3(BJ)": 14.7, "r²SCAN-D4": 4.9, "LC-ωPBE-D3(BJ)": 11.9, "ωB97M-V in C-PCM": 33.7}, "energy_without_thermal_terms_by_ωB97M-V_kJ_per_mol": -67.4, "centre": "Si2", "centre's_charge": 1.76, "centre's_neighbours": [{"atoms": "Si2–N7", "group": "NH(Si), which leaves", "length_ang": 1.739, "bond_order": 0.75, "charge": -1.17, "hydrogen_bonds_accepted": 0}, {"atoms": "Si2–N1", "group": "NH₃", "length_ang": 2.065, "bond_order": 0.37, "charge": -0.76, "hydrogen_bonds_accepted": 0, "angle_from_the_leaving_atom": 87}, {"atoms": "Si2–O3", "group": "O(Si)", "length_ang": 1.768, "bond_order": 0.52, "charge": -1.01, "hydrogen_bonds_accepted": 0, "angle_from_the_leaving_atom": 89}, {"atoms": "Si2–O5", "group": "O(Si)", "length_ang": 1.7, "bond_order": 0.62, "charge": -1.0, "hydrogen_bonds_accepted": 1, "angle_from_the_leaving_atom": 120}, {"atoms": "Si2–O11", "group": "O", "length_ang": 1.626, "bond_order": 0.82, "charge": -1.01, "hydrogen_bonds_accepted": 3, "angle_from_the_leaving_atom": 122}], "imaginary_modes_counted_as_real_per_cm": ["47i"]}, {"point": "saddle 4", "what": "Between the two ends of its descents, H29 moves from N10 to N7.", "unstable_mode_per_cm": "1116i", "that_mode_mostly_changes": ["N7–H29", "N10–H29"], "free_energy_at_25_C_kJ_per_mol": {"ωB97M-V": 49.5, "PBE0-D3(BJ)": 37.0, "r²SCAN-D4": 26.6, "LC-ωPBE-D3(BJ)": 38.1, "ωB97M-V in C-PCM": 63.0}, "energy_without_thermal_terms_by_ωB97M-V_kJ_per_mol": -16.2, "centre": "Si2", "centre's_charge": 1.79, "centre's_neighbours": [{"atoms": "Si2–N7", "group": "NH(Si), which leaves", "length_ang": 1.9, "bond_order": 0.51, "charge": -1.06, "hydrogen_bonds_accepted": 1}, {"atoms": "Si2–N1", "group": "NH₃", "length_ang": 2.056, "bond_order": 0.37, "charge": -0.75, "hydrogen_bonds_accepted": 0, "angle_from_the_leaving_atom": 174}, {"atoms": "Si2–O3", "group": "O(Si)", "length_ang": 1.674, "bond_order": 0.64, "charge": -1.01, "hydrogen_bonds_accepted": 0, "angle_from_the_leaving_atom": 89}, {"atoms": "Si2–O5", "group": "O(Si)", "length_ang": 1.668, "bond_order": 0.66, "charge": -1.01, "hydrogen_bonds_accepted": 0, "angle_from_the_leaving_atom": 95}, {"atoms": "Si2–O13", "group": "O", "length_ang": 1.608, "bond_order": 0.88, "charge": -1.03, "hydrogen_bonds_accepted": 3, "angle_from_the_leaving_atom": 96}], "other_changing_bonds": [{"atoms": "N7–H29", "length_ang": 1.33, "bond_order": 0.4}, {"atoms": "N10–H29", "length_ang": 1.282, "bond_order": 0.46}], "other_imaginary_modes_counted_as_real_per_cm": ["12i"]}, {"point": "intermediate 4", "what": "an adduct", "molecules": "Si₄H₁₄N₂O₃ + NH₃ + 3 H₂O", "free_energy_at_25_C_kJ_per_mol": {"ωB97M-V": 27.7, "PBE0-D3(BJ)": 23.7, "r²SCAN-D4": 17.2, "LC-ωPBE-D3(BJ)": 20.3, "ωB97M-V in C-PCM": 41.4}, "energy_without_thermal_terms_by_ωB97M-V_kJ_per_mol": -42.4, "centre": "Si2", "centre's_charge": 1.81, "centre's_neighbours": [{"atoms": "Si2–N7", "group": "NH₂(Si), which leaves", "length_ang": 1.995, "bond_order": 0.42, "charge": -0.95, "hydrogen_bonds_accepted": 0}, {"atoms": "Si2–N1", "group": "NH₃", "length_ang": 1.998, "bond_order": 0.41, "charge": -0.75, "hydrogen_bonds_accepted": 0, "angle_from_the_leaving_atom": 174}, {"atoms": "Si2–O3", "group": "O(Si)", "length_ang": 1.664, "bond_order": 0.65, "charge": -1.01, "hydrogen_bonds_accepted": 0, "angle_from_the_leaving_atom": 87}, {"atoms": "Si2–O5", "group": "O(Si)", "length_ang": 1.655, "bond_order": 0.67, "charge": -1.01, "hydrogen_bonds_accepted": 0, "angle_from_the_leaving_atom": 91}, {"atoms": "Si2–O13", "group": "O", "length_ang": 1.598, "bond_order": 0.91, "charge": -1.03, "hydrogen_bonds_accepted": 3, "angle_from_the_leaving_atom": 93}], "imaginary_modes_counted_as_real_per_cm": ["19i"]}, {"point": "saddle 5", "what": "Between the two ends of its descents, Si2–N7 breaks.", "unstable_mode_per_cm": "98i", "that_mode_mostly_changes": ["Si2–N7"], "free_energy_at_25_C_kJ_per_mol": {"ωB97M-V": 30.5, "PBE0-D3(BJ)": 28.1, "r²SCAN-D4": 21.9, "LC-ωPBE-D3(BJ)": 26.0, "ωB97M-V in C-PCM": 43.5}, "energy_without_thermal_terms_by_ωB97M-V_kJ_per_mol": -41.2, "centre": "Si2", "centre's_charge": 1.82, "centre's_neighbours": [{"atoms": "Si2–N7", "group": "NH₂(Si), which leaves", "length_ang": 2.304, "bond_order": 0.25, "charge": -0.95, "hydrogen_bonds_accepted": 0}, {"atoms": "Si2–N1", "group": "NH₃", "length_ang": 1.902, "bond_order": 0.48, "charge": -0.78, "hydrogen_bonds_accepted": 0, "angle_from_the_leaving_atom": 176}, {"atoms": "Si2–O3", "group": "O(Si)", "length_ang": 1.647, "bond_order": 0.69, "charge": -1.01, "hydrogen_bonds_accepted": 0, "angle_from_the_leaving_atom": 84}, {"atoms": "Si2–O5", "group": "O(Si)", "length_ang": 1.64, "bond_order": 0.7, "charge": -1.01, "hydrogen_bonds_accepted": 0, "angle_from_the_leaving_atom": 85}, {"atoms": "Si2–O13", "group": "O", "length_ang": 1.589, "bond_order": 0.93, "charge": -1.03, "hydrogen_bonds_accepted": 3, "angle_from_the_leaving_atom": 86}]}, {"point": "the products' complex", "molecules": "Si₃H₁₁NO₄ + SiH₅N + NH₃ + 2 H₂O", "free_energy_at_25_C_kJ_per_mol": {"ωB97M-V": -17.6, "PBE0-D3(BJ)": -14.7, "r²SCAN-D4": -24.6, "LC-ωPBE-D3(BJ)": -16.9, "ωB97M-V in C-PCM": -12.2}, "energy_without_thermal_terms_by_ωB97M-V_kJ_per_mol": -98.3, "centre": "Si2", "centre's_charge": 1.84, "centre's_neighbours": [{"atoms": "Si2–N7", "group": "NH₂(Si), which leaves", "length_ang": 4.03, "bond_order": 0, "charge": -1.02, "hydrogen_bonds_accepted": 1}, {"atoms": "Si2–N1", "group": "NH₃", "length_ang": 1.971, "bond_order": 0.43, "charge": -0.76, "hydrogen_bonds_accepted": 0}, {"atoms": "Si2–O3", "group": "O(Si)", "length_ang": 1.73, "bond_order": 0.58, "charge": -1.02, "hydrogen_bonds_accepted": 0}, {"atoms": "Si2–O5", "group": "O(Si)", "length_ang": 1.675, "bond_order": 0.66, "charge": -1.03, "hydrogen_bonds_accepted": 0}, {"atoms": "Si2–O11", "group": "OH", "length_ang": 1.691, "bond_order": 0.66, "charge": -0.87, "hydrogen_bonds_accepted": 1}, {"atoms": "Si2–O13", "group": "OH", "length_ang": 1.661, "bond_order": 0.73, "charge": -0.91, "hydrogen_bonds_accepted": 1}]}], "another_path": {"mechanism": "associative: the centre takes a new group, and the bond breaks afterwards", "points": ["the reactants' complex", {"point": "saddle 6", "what": "Between the two ends of its descents, Si2–O11 forms.", "unstable_mode_per_cm": "79i", "that_mode_mostly_changes": ["Si2–O11"], "free_energy_at_25_C_kJ_per_mol": {"ωB97M-V": 52.9, "PBE0-D3(BJ)": 52.9, "r²SCAN-D4": 48.1, "LC-ωPBE-D3(BJ)": 52.0, "ωB97M-V in C-PCM": 59.7}, "energy_without_thermal_terms_by_ωB97M-V_kJ_per_mol": -20.1, "centre": "Si2", "centre's_charge": 1.79, "centre's_neighbours": [{"atoms": "Si2–N7", "group": "NH(Si), which leaves", "length_ang": 1.719, "bond_order": 0.78, "charge": -1.18, "hydrogen_bonds_accepted": 0}, {"atoms": "Si2–N1", "group": "NH₂", "length_ang": 1.737, "bond_order": 0.76, "charge": -1.0, "hydrogen_bonds_accepted": 1, "angle_from_the_leaving_atom": 123}, {"atoms": "Si2–O3", "group": "O(Si)", "length_ang": 1.7, "bond_order": 0.6, "charge": -1.02, "hydrogen_bonds_accepted": 0, "angle_from_the_leaving_atom": 96}, {"atoms": "Si2–O5", "group": "O(Si)", "length_ang": 1.647, "bond_order": 0.68, "charge": -1.0, "hydrogen_bonds_accepted": 0, "angle_from_the_leaving_atom": 117}, {"atoms": "Si2–O11", "group": "OH₂", "length_ang": 2.242, "bond_order": 0.23, "charge": -0.72, "hydrogen_bonds_accepted": 1, "angle_from_the_leaving_atom": 83}]}, {"point": "intermediate 5", "what": "an adduct", "molecules": "Si₄H₁₄N₂O₃ + NH₃ + 3 H₂O", "free_energy_at_25_C_kJ_per_mol": {"ωB97M-V": 48.2, "PBE0-D3(BJ)": 46.7, "r²SCAN-D4": 41.3, "LC-ωPBE-D3(BJ)": 44.8, "ωB97M-V in C-PCM": 56.3}, "energy_without_thermal_terms_by_ωB97M-V_kJ_per_mol": -27.5, "centre": "Si2", "centre's_charge": 1.77, "centre's_neighbours": [{"atoms": "Si2–N7", "group": "NH(Si), which leaves", "length_ang": 1.73, "bond_order": 0.77, "charge": -1.17, "hydrogen_bonds_accepted": 0}, {"atoms": "Si2–N1", "group": "NH₂", "length_ang": 1.746, "bond_order": 0.75, "charge": -1.0, "hydrogen_bonds_accepted": 1, "angle_from_the_leaving_atom": 126}, {"atoms": "Si2–O3", "group": "O(Si)", "length_ang": 1.76, "bond_order": 0.53, "charge": -1.0, "hydrogen_bonds_accepted": 1, "angle_from_the_leaving_atom": 92}, {"atoms": "Si2–O5", "group": "O(Si)", "length_ang": 1.668, "bond_order": 0.65, "charge": -1.0, "hydrogen_bonds_accepted": 0, "angle_from_the_leaving_atom": 118}, {"atoms": "Si2–O11", "group": "OH₂", "length_ang": 1.956, "bond_order": 0.38, "charge": -0.73, "hydrogen_bonds_accepted": 0, "angle_from_the_leaving_atom": 87}], "imaginary_modes_counted_as_real_per_cm": ["6i"]}, {"point": "saddle 7", "what": "Between the two ends of its descents, H32 moves from O11 to N10.", "unstable_mode_per_cm": "721i", "that_mode_mostly_changes": ["N10–H32", "O11–H32"], "free_energy_at_25_C_kJ_per_mol": {"ωB97M-V": 50.0, "PBE0-D3(BJ)": 44.5, "r²SCAN-D4": 36.6, "LC-ωPBE-D3(BJ)": 43.7, "ωB97M-V in C-PCM": 57.8}, "energy_without_thermal_terms_by_ωB97M-V_kJ_per_mol": -19.4, "centre": "Si2", "centre's_charge": 1.76, "centre's_neighbours": [{"atoms": "Si2–N7", "group": "NH(Si), which leaves", "length_ang": 1.734, "bond_order": 0.76, "charge": -1.17, "hydrogen_bonds_accepted": 0}, {"atoms": "Si2–N1", "group": "NH₂", "length_ang": 1.751, "bond_order": 0.74, "charge": -0.99, "hydrogen_bonds_accepted": 1, "angle_from_the_leaving_atom": 127}, {"atoms": "Si2–O3", "group": "O(Si)", "length_ang": 1.755, "bond_order": 0.54, "charge": -1.03, "hydrogen_bonds_accepted": 0, "angle_from_the_leaving_atom": 91}, {"atoms": "Si2–O5", "group": "O(Si)", "length_ang": 1.685, "bond_order": 0.63, "charge": -1.01, "hydrogen_bonds_accepted": 0, "angle_from_the_leaving_atom": 119}, {"atoms": "Si2–O11", "group": "OH₂", "length_ang": 1.916, "bond_order": 0.41, "charge": -0.75, "hydrogen_bonds_accepted": 1, "angle_from_the_leaving_atom": 88}], "other_changing_bonds": [{"atoms": "N10–H32", "length_ang": 1.334, "bond_order": 0.4}, {"atoms": "O11–H32", "length_ang": 1.176, "bond_order": 0.46}]}, "intermediate 1", "saddle 2", "intermediate 2", "saddle 3", "intermediate 3", "saddle 4", "intermediate 4", "saddle 5", "the products' complex"]}, "net_reaction": {"about": "That bond's reaction with the neutral reagent, between separate molecules in the continuum with no explicit water, each at 1 mol/L but for water, which is pure. Against eight measured equilibria, ωB97M-V's net reactions are 28 kJ/mol (109%) too favourable for the four in which HF replaces a borate's OH, and 6 (47%) off on average for the rest.", "smiles": "N[Si](N[SiH3])(O[SiH3])O[SiH3] + O >> N[SiH3] + N[Si](O)(O[SiH3])O[SiH3]", "free_energy_at_25_C_kJ_per_mol": {"ωB97M-V": -33.4, "PBE0-D3(BJ)": -29.7, "r²SCAN-D4": -36.4, "LC-ωPBE-D3(BJ)": -27.2, "CCSD(T)": -32.9, "ωB97M-V in C-PCM": -37.7}, "energy_without_thermal_terms_by_ωB97M-V_kJ_per_mol": -18.0}, "other_saddles_or_held_points": {"about": "These are the structures' own B3LYP-D4 energies, with no thermal terms, above the reactants' complex. None is on the paths above.", "list": [{"between": ["the products' complex", "an adduct"], "is_a_saddle": true, "energy_kJ_per_mol": 17.6, "changing_bonds_ang": ["Si–N 2.44"]}, {"between": ["intermediate 4", "an adduct"], "is_a_saddle": true, "energy_kJ_per_mol": 25.5, "changing_bonds_ang": ["O–H 1.28", "O–H 1.15"]}, {"between": ["intermediate 2", "an adduct"], "is_a_saddle": true, "energy_kJ_per_mol": 37.4, "changing_bonds_ang": ["N–H 1.23", "O–H 1.29"]}, {"between": ["intermediate 1", "an adduct"], "is_a_saddle": true, "energy_kJ_per_mol": 42.5, "changing_bonds_ang": ["N–H 1.35", "N–H 1.26"]}]}, "starts_in_the_search": 9797, "series": ["Si–NHSiH₃, with NH₂ or OSiH₃ on the centre, in which what changes is the number of OSiH₃ groups on the centre", "Si(OSiH₃)₂(NH₂)–NHSiH₃ with each etchant"], "structures_ang": {"the separate cluster": ["N -2.306 1.366 0.286", "Si -0.895 0.457 0.051", "N -1.250 -1.200 -0.150", "Si -0.404 -2.537 0.558", "O 0.185 0.458 1.293", "Si 1.678 0.960 1.764", "O -0.136 1.143 -1.232", "Si 0.898 0.785 -2.461", "H -2.970 1.105 1.011", "H -2.308 2.371 0.128", "H -2.029 -1.437 -0.765", "H -0.885 -3.776 -0.101", "H -0.645 -2.656 2.021", "H 1.062 -2.414 0.361", "H 2.256 -0.073 2.655", "H 2.553 1.147 0.580", "H 1.569 2.243 2.499", "H 1.756 1.967 -2.706", "H 1.743 -0.380 -2.103", "H 0.127 0.470 -3.688"], "the reactants' complex": ["N 0.081 -2.480 0.366", "Si -0.636 -1.066 -0.295", "O 0.563 -0.323 -1.117", "Si 1.104 0.189 -2.581", "O -1.869 -1.342 -1.338", "Si -2.735 -2.403 -2.245", "N -1.305 -0.090 0.925", "Si -2.977 0.288 1.170", "O 2.024 2.407 1.129", "N -0.238 2.913 -0.244", "O 0.799 0.688 2.980", "O 3.661 0.295 0.538", "O 2.217 -1.549 2.055", "H 0.591 -3.092 -0.273", "H -0.500 -3.050 0.982", "H 0.881 -0.861 -3.605", "H 2.554 0.468 -2.457", "H 0.394 1.426 -2.987", "H -2.366 -2.245 -3.672", "H -2.452 -3.794 -1.812", "H -4.176 -2.108 -2.069", "H -0.665 0.199 1.679", "H -3.084 1.029 2.451", "H -3.827 -0.929 1.244", "H -3.521 1.138 0.079", "H 1.210 2.660 0.573", "H 2.450 3.240 1.380", "H -0.769 2.048 -0.115", "H -0.798 3.671 0.152", "H -0.175 3.083 -1.249", "H 1.233 1.363 2.412", "H 1.288 -0.139 2.763", "H 3.696 0.163 -0.421", "H 3.086 1.090 0.669", "H 1.501 -1.908 1.475", "H 2.759 -0.979 1.461"], "saddle 1": ["N 1.483 0.965 1.163", "Si 0.142 -0.050 0.679", "O 0.431 -1.194 1.978", "Si 1.056 -2.697 1.966", "O 0.551 -1.174 -0.507", "Si -0.041 -2.012 -1.772", "N -1.515 0.119 1.163", "Si -2.255 -0.767 2.443", "O -0.847 3.724 0.349", "N -2.255 0.951 -2.139", "O -0.218 1.230 -0.699", "O 1.902 1.451 -2.413", "O 3.599 0.383 -0.539", "H 1.426 1.961 0.960", "H 1.809 0.831 2.118", "H 2.453 -2.725 1.453", "H 0.255 -3.654 1.156", "H 1.075 -3.200 3.366", "H -0.109 -1.170 -2.995", "H -1.409 -2.518 -1.486", "H 0.855 -3.163 -2.039", "H -2.102 0.815 0.710", "H -1.711 -0.484 3.797", "H -3.687 -0.349 2.463", "H -2.239 -2.240 2.250", "H -1.068 3.550 1.276", "H -0.609 2.839 -0.014", "H -2.805 0.124 -1.890", "H -2.867 1.766 -2.045", "H -2.003 0.867 -3.128", "H 0.543 1.356 -1.324", "H -1.171 1.083 -1.377", "H 2.181 2.361 -2.595", "H 2.609 1.075 -1.831", "H 2.868 0.522 0.135", "H 3.670 -0.578 -0.637"], "intermediate 1": ["N -1.011 -0.004 -1.584", "Si 0.515 -0.088 -0.718", "O 1.922 0.170 -1.634", "Si 3.330 -0.632 -1.834", "O 0.418 1.702 -0.409", "Si 1.485 2.833 -0.918", "N 0.672 -0.333 1.000", "Si 0.799 0.860 2.230", "O -3.060 0.279 0.284", "N -1.298 -3.306 0.387", "O -2.609 -1.566 2.184", "O 0.598 -1.877 -0.933", "O -1.951 2.854 0.327", "H -1.229 0.879 -2.041", "H -1.246 -0.777 -2.204", "H 4.319 0.315 -2.407", "H 3.187 -1.777 -2.772", "H 3.858 -1.148 -0.544", "H 1.043 4.133 -0.341", "H 1.499 2.993 -2.397", "H 2.878 2.605 -0.458", "H 0.788 -1.293 1.315", "H 1.042 0.124 3.505", "H -0.425 1.676 2.439", "H 1.933 1.808 2.065", "H -2.351 0.065 -0.390", "H -2.855 1.219 0.483", "H -2.001 -3.659 -0.271", "H -0.868 -4.104 0.865", "H -1.765 -2.686 1.091", "H -2.000 -1.216 2.852", "H -2.769 -0.812 1.552", "H -0.552 -2.761 -0.145", "H 0.580 -2.160 -1.858", "H -1.088 2.432 0.083", "H -1.790 3.253 1.195"], "saddle 2": ["N -1.225 0.350 0.645", "Si -0.010 0.485 -0.685", "O 1.581 0.549 -0.136", "Si 2.926 -0.265 0.286", "O -0.128 2.249 -0.579", "Si 0.917 3.346 0.013", "N -0.390 0.580 -2.374", "Si -0.620 2.042 -3.259", "O -2.430 -2.459 -1.131", "N 0.037 0.132 2.910", "O 0.360 -2.596 1.653", "O -2.460 -2.855 1.674", "O -0.003 -1.324 -0.712", "H -1.806 -0.490 0.628", "H -1.841 1.162 0.703", "H 3.019 -1.583 -0.394", "H 4.110 0.546 -0.096", "H 2.963 -0.486 1.754", "H 1.234 3.121 1.451", "H 2.202 3.408 -0.733", "H 0.279 4.687 -0.097", "H -0.515 -0.288 -2.890", "H -1.800 2.846 -2.843", "H 0.560 2.946 -3.272", "H -0.862 1.637 -4.675", "H -0.575 0.225 3.724", "H -1.518 -2.072 -1.058", "H 0.803 0.804 3.007", "H -0.598 0.282 1.801", "H 0.429 -0.816 2.902", "H 0.286 -2.163 0.761", "H 0.821 -3.432 1.495", "H -2.567 -2.761 0.702", "H -1.487 -2.815 1.790", "H -2.315 -3.289 -1.617", "H 0.624 -1.699 -1.347"], "intermediate 2": ["N -1.596 1.258 -0.926", "Si 0.076 0.102 -0.977", "O 0.806 1.368 -0.126", "Si 2.409 1.564 0.231", "O 1.555 -0.807 -1.068", "Si 2.143 -2.281 -0.707", "N -0.039 0.152 -2.704", "Si 1.141 -0.486 -3.794", "O -1.439 0.523 3.658", "N -3.128 -0.740 1.119", "O 0.242 -1.312 2.549", "O -0.690 -1.020 -0.014", "O -0.960 2.541 1.806", "H -2.424 0.790 -1.306", "H -1.463 2.114 -1.471", "H 3.250 1.612 -0.987", "H 2.912 0.516 1.150", "H 2.507 2.872 0.925", "H 3.425 -2.467 -1.435", "H 1.216 -3.373 -1.107", "H 2.415 -2.422 0.748", "H -0.817 0.632 -3.151", "H 2.483 0.137 -3.671", "H 1.320 -1.958 -3.699", "H 0.641 -0.195 -5.167", "H -1.148 0.738 4.557", "H -1.828 1.565 0.026", "H -2.966 -0.253 2.004", "H -3.507 -1.660 1.355", "H -3.873 -0.235 0.633", "H -0.797 -0.158 3.330", "H 1.167 -1.024 2.574", "H -0.022 -1.240 1.598", "H -1.633 -0.877 0.327", "H -1.116 1.847 2.488", "H -0.262 2.175 1.229"], "saddle 3": ["N -0.922 1.971 1.224", "Si 0.254 0.436 0.538", "O 1.355 -0.875 0.135", "Si 1.416 -2.156 -0.861", "O -0.314 -0.369 1.919", "Si 0.397 -1.590 2.770", "N 1.601 1.524 0.636", "Si 3.223 1.098 0.224", "O -2.828 1.862 -1.446", "N 0.337 0.709 -3.033", "O -0.704 0.338 -0.791", "O -3.139 -0.785 1.721", "O -2.562 -1.577 -0.911", "H -0.928 2.776 0.592", "H -0.634 2.309 2.146", "H 0.153 -2.943 -0.849", "H 2.521 -3.049 -0.427", "H 1.680 -1.756 -2.269", "H 0.358 -2.884 2.047", "H 1.800 -1.266 3.122", "H -0.388 -1.736 4.021", "H 1.457 2.496 0.900", "H 3.397 0.626 -1.175", "H 3.854 0.099 1.124", "H 4.020 2.353 0.353", "H -3.532 1.647 -0.817", "H -2.056 1.305 -1.157", "H 1.354 0.801 -2.959", "H -0.169 0.502 -1.913", "H 0.139 -0.059 -3.680", "H -1.823 -0.904 -0.897", "H -1.895 1.667 1.315", "H -3.072 -1.127 0.801", "H -2.207 -0.580 1.935", "H -2.113 -2.435 -0.896", "H -0.029 1.572 -3.444"], "intermediate 3": ["N -0.966 1.944 1.203", "Si 0.225 0.392 0.542", "O 1.357 -0.922 0.199", "Si 1.389 -2.156 -0.858", "O -0.316 -0.368 1.963", "Si 0.405 -1.585 2.811", "N 1.562 1.502 0.611", "Si 3.187 1.084 0.213", "O -2.729 1.803 -1.536", "N 0.383 0.843 -3.032", "O -0.716 0.240 -0.775", "O -3.128 -0.830 1.767", "O -2.572 -1.623 -0.862", "H -0.989 2.729 0.547", "H -0.675 2.314 2.111", "H 0.161 -2.993 -0.798", "H 2.551 -3.025 -0.534", "H 1.549 -1.696 -2.265", "H 0.341 -2.891 2.109", "H 1.815 -1.271 3.142", "H -0.359 -1.713 4.078", "H 1.405 2.481 0.839", "H 3.367 0.564 -1.169", "H 3.838 0.127 1.145", "H 3.970 2.353 0.292", "H -3.436 1.708 -0.882", "H -1.986 1.226 -1.194", "H 1.402 0.900 -2.931", "H -0.084 0.563 -2.058", "H 0.168 0.143 -3.749", "H -1.818 -0.955 -0.855", "H -1.932 1.628 1.310", "H -3.064 -1.173 0.847", "H -2.198 -0.608 1.971", "H -2.138 -2.489 -0.852", "H 0.033 1.753 -3.346"], "saddle 4": ["N 1.924 -0.204 1.835", "Si 0.675 -0.270 0.203", "O -0.039 -1.580 0.963", "Si -1.036 -2.151 2.119", "O 2.058 -0.645 -0.650", "Si 2.842 -0.515 -2.075", "N -0.502 -0.535 -1.265", "Si -0.730 -2.161 -1.885", "O -0.685 2.897 -1.355", "N -2.790 0.338 -0.357", "O 2.136 3.016 1.082", "O -1.714 1.629 2.161", "O 0.267 1.261 0.476", "H 2.417 -1.086 1.998", "H 1.422 0.026 2.696", "H -0.914 -3.629 2.158", "H -0.672 -1.598 3.449", "H -2.447 -1.792 1.827", "H 3.466 0.827 -2.203", "H 3.901 -1.551 -2.129", "H 1.917 -0.712 -3.222", "H 1.425 2.345 0.843", "H 0.490 -2.997 -1.780", "H -1.825 -2.818 -1.131", "H -1.123 -2.083 -3.316", "H -3.212 1.000 -1.011", "H -0.297 0.125 -2.022", "H -3.458 -0.421 -0.198", "H -1.676 -0.100 -0.815", "H -2.628 0.824 0.537", "H 2.486 3.316 0.231", "H -1.193 2.374 -1.991", "H -1.858 2.582 2.247", "H -0.917 1.535 1.553", "H -0.343 2.229 -0.685", "H 2.635 0.522 1.711"], "intermediate 4": ["N 1.913 -0.081 1.799", "Si 0.777 -0.129 0.157", "O 0.169 -1.587 0.679", "Si -0.795 -2.411 1.708", "O 2.179 -0.267 -0.712", "Si 3.088 0.063 -2.025", "N -0.322 -0.371 -1.491", "Si -0.286 -1.965 -2.294", "O -1.904 1.264 2.236", "N -3.011 -0.011 -0.515", "O -1.070 2.912 -1.200", "O 1.447 3.245 1.671", "O 0.113 1.283 0.504", "H 2.510 -0.907 1.896", "H 1.355 -0.010 2.655", "H -0.659 -1.874 3.087", "H -2.216 -2.314 1.295", "H -0.382 -3.834 1.695", "H 4.110 -1.000 -2.178", "H 2.243 0.102 -3.248", "H 3.762 1.376 -1.869", "H -1.812 2.422 -1.581", "H -1.275 -2.832 -1.622", "H -0.656 -1.787 -3.718", "H 1.069 -2.545 -2.205", "H -3.607 0.662 -1.001", "H -0.118 0.389 -2.148", "H -3.538 -0.884 -0.457", "H -1.319 -0.195 -1.175", "H -2.888 0.332 0.442", "H -0.635 2.262 -0.569", "H -1.124 1.266 1.608", "H 1.002 3.396 2.517", "H 0.938 2.492 1.246", "H -1.586 0.800 3.023", "H 2.531 0.735 1.792"], "saddle 5": ["N 0.745 -0.225 2.043", "Si 0.495 0.089 0.184", "O 1.827 1.047 0.040", "Si 2.332 2.607 0.081", "O 0.805 -1.481 -0.176", "Si 0.400 -2.913 -0.852", "N 0.318 0.377 -2.095", "Si 1.784 0.164 -3.053", "O -1.608 2.806 -1.192", "N -1.408 -2.071 2.605", "O -2.918 -1.077 -0.173", "O -2.126 1.517 2.518", "O -0.971 0.693 0.273", "H 0.655 0.628 2.603", "H 0.002 -0.898 2.370", "H 3.783 2.629 -0.212", "H 1.608 3.415 -0.932", "H 2.086 3.189 1.424", "H -0.510 -3.666 0.043", "H -0.274 -2.695 -2.157", "H 1.639 -3.696 -1.067", "H -2.856 -1.338 -1.103", "H 1.482 0.059 -4.503", "H 2.459 -1.078 -2.616", "H 2.652 1.339 -2.822", "H -1.124 -3.053 2.619", "H -0.442 -0.248 -2.379", "H -2.008 -1.948 1.784", "H -0.071 1.323 -2.173", "H -1.996 -1.924 3.428", "H -2.193 -0.403 -0.047", "H -1.011 3.513 -0.909", "H -1.678 1.181 1.689", "H -2.165 0.747 3.104", "H -1.371 2.025 -0.612", "H 1.657 -0.633 2.264"], "the products' complex": ["N 0.481 -0.063 1.921", "Si -0.212 -0.321 0.094", "O -0.861 -0.438 -1.505", "Si -0.718 -0.792 -3.078", "O -1.699 0.104 0.735", "Si -3.146 0.369 -0.002", "N -0.281 2.763 2.688", "Si -0.368 3.789 1.287", "O 3.532 0.629 0.432", "N -0.194 -3.851 -1.604", "O 0.899 0.888 -0.311", "O 3.042 -2.152 0.745", "O 0.308 -1.893 0.221", "H 1.486 -0.238 2.002", "H 0.300 0.909 2.236", "H 0.641 -1.297 -3.417", "H -1.710 -1.824 -3.480", "H -0.968 0.424 -3.899", "H -3.081 1.445 -1.019", "H -4.083 0.800 1.068", "H -3.692 -0.862 -0.625", "H -1.172 2.531 3.132", "H -1.294 3.173 0.311", "H 0.995 3.908 0.717", "H -0.861 5.169 1.568", "H 0.005 -4.724 -1.109", "H 2.610 0.795 0.119", "H 0.400 -3.847 -2.436", "H 0.090 -2.546 -0.516", "H -1.159 -3.919 -1.935", "H 0.827 1.210 -1.220", "H 0.375 3.049 3.417", "H 3.318 -1.216 0.645", "H 2.075 -2.125 0.563", "H 4.096 0.842 -0.326", "H 0.018 -0.690 2.582"], "saddle 6": ["N 1.488 0.789 1.164", "Si 0.085 -0.177 0.823", "O 0.297 -1.324 2.060", "Si 0.649 -2.922 2.067", "O 0.243 -1.199 -0.459", "Si 0.530 -1.759 -1.957", "N -1.511 0.280 1.270", "Si -2.413 -0.429 2.561", "O -0.688 3.776 0.604", "N -2.384 0.816 -2.205", "O -0.212 1.404 -0.737", "O 2.002 1.687 -2.319", "O 3.570 0.248 -0.595", "H 1.440 1.783 0.948", "H 1.848 0.671 2.110", "H 1.966 -3.191 1.434", "H -0.382 -3.722 1.358", "H 0.702 -3.369 3.482", "H -0.209 -3.033 -2.138", "H 1.981 -2.018 -2.135", "H 0.087 -0.798 -2.997", "H -1.969 1.041 0.776", "H -1.815 -0.208 3.903", "H -3.753 0.218 2.553", "H -2.614 -1.893 2.402", "H -0.519 2.936 0.114", "H -0.871 3.490 1.511", "H -2.679 -0.149 -2.033", "H -3.181 1.412 -1.969", "H -2.238 0.903 -3.213", "H 0.560 1.511 -1.349", "H -1.020 1.190 -1.325", "H 1.916 1.260 -3.184", "H 2.645 1.129 -1.814", "H 2.844 0.346 0.089", "H 3.605 -0.699 -0.798"], "intermediate 5": ["N 1.379 1.295 0.701", "Si -0.019 0.286 0.426", "O 0.333 -0.758 1.799", "Si 0.777 -2.338 1.789", "O 0.201 -0.960 -0.661", "Si 0.358 -1.655 -2.121", "N -1.623 0.604 0.991", "Si -2.411 -0.161 2.320", "O 1.059 0.497 4.156", "N -2.623 0.871 -2.371", "O -0.422 1.486 -1.065", "O 1.626 1.796 -2.789", "O 3.387 0.583 -1.086", "H 1.320 2.271 0.414", "H 1.782 1.246 1.634", "H 2.065 -2.554 1.082", "H -0.249 -3.223 1.185", "H 0.957 -2.745 3.207", "H -0.325 -2.973 -2.102", "H 1.795 -1.868 -2.432", "H -0.239 -0.826 -3.198", "H -2.181 1.297 0.497", "H -1.838 0.175 3.650", "H -3.819 0.325 2.316", "H -2.448 -1.642 2.216", "H 0.233 0.724 4.609", "H 0.764 0.059 3.324", "H -2.910 -0.089 -2.167", "H -3.407 1.475 -2.113", "H -2.517 0.938 -3.386", "H 0.309 1.608 -1.732", "H -1.283 1.248 -1.601", "H 2.347 1.317 -2.307", "H 1.510 1.316 -3.624", "H 2.697 0.756 -0.379", "H 3.414 -0.381 -1.184"], "saddle 7": ["N 1.449 1.028 1.206", "Si 0.133 -0.031 0.747", "O 0.463 -1.147 2.060", "Si 1.107 -2.643 2.055", "O 0.562 -1.166 -0.422", "Si 0.009 -1.983 -1.717", "N -1.524 0.102 1.240", "Si -2.231 -0.779 2.542", "O -0.909 3.750 0.294", "N -2.310 0.885 -2.071", "O -0.268 1.218 -0.649", "O 1.832 1.510 -2.379", "O 3.566 0.497 -0.509", "H 1.355 2.020 0.994", "H 1.787 0.915 2.159", "H 2.496 -2.660 1.520", "H 0.306 -3.622 1.272", "H 1.155 -3.127 3.461", "H 0.056 -1.145 -2.945", "H -1.397 -2.423 -1.514", "H 0.864 -3.176 -1.926", "H -2.132 0.776 0.782", "H -1.683 -0.458 3.887", "H -3.673 -0.399 2.567", "H -2.178 -2.255 2.376", "H -0.350 4.373 -0.195", "H -0.650 2.863 -0.049", "H -2.847 0.055 -1.805", "H -2.934 1.693 -1.986", "H -2.064 0.789 -3.060", "H 0.484 1.345 -1.284", "H -1.222 1.047 -1.315", "H 2.539 1.103 -1.818", "H 1.696 0.885 -3.107", "H 2.835 0.622 0.168", "H 3.679 -0.462 -0.581"]}, "run_times": ["search by a learned potential (OrbMol-v2) plus a model of solvation (36 atoms): 1,049 s on 32 vCPUs (Intel Xeon).", "convergence of saddles, with the descents to their ends, by B3LYP-D4 in C-PCM water, in PySCF, 12 runs (36 atoms): 613 to 1,784 s each on 16 vCPUs (AMD EPYC, Intel Xeon).", "relaxation of the lowest candidates by B3LYP-D4 in C-PCM water, in PySCF, 8 runs (36 atoms): 91 to 1,648 s each on 16 vCPUs (AMD EPYC, Intel Xeon).", "vibrations by B3LYP-D4 in C-PCM water, in PySCF, 14 runs (36 atoms): 1,281 to 2,306 s each on 32 vCPUs (AMD EPYC, Intel Xeon).", "def2-TZVPD single points in PySCF, in four functionals in SMD water, and in ωB97M-V also in C-PCM and a vacuum, 18 runs (36 atoms): 811 to 1,446 s each on 8 vCPUs (AMD EPYC, Intel Xeon).", "search by a learned potential (OrbMol-v2) plus a model of solvation, 3 runs (16 to 20 atoms): 160 to 433 s each on 16 vCPUs (AMD EPYC).", "relaxation of the lowest candidates by B3LYP-D4 in C-PCM water, in PySCF (20 atoms): 224 s on 8 vCPUs (Intel Xeon).", "vibrations by B3LYP-D4 in C-PCM water, in PySCF, 2 runs (16 to 20 atoms): 193 to 406 s each on 16 vCPUs (AMD EPYC, Intel Xeon).", "relaxation of the lowest candidates by B3LYP-D4 in C-PCM water, in PySCF, 4 runs (3 to 16 atoms): 17 to 259 s each on 4 vCPUs (AMD EPYC).", "vibrations by B3LYP-D4 in C-PCM water, in PySCF, 3 runs (3 to 16 atoms): 7 to 267 s each on 4 vCPUs (AMD EPYC).", "search by a learned potential (OrbMol-v2) plus a model of solvation, 2 runs (3 to 7 atoms): 10 to 22 s each on 4 vCPUs (AMD EPYC).", "def2-TZVPD single points in PySCF, in four functionals in SMD water, and in ωB97M-V also in C-PCM and a vacuum, 5 runs (3 to 20 atoms): 18 to 316 s each on 4 vCPUs (AMD EPYC)."]}